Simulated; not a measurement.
{"subject": "Diffusion of one Ag adatom at a B step (with a triangular microfacet) of Al(111)", "series": ["Adatoms at a B step (with a triangular microfacet) of Al(111), in which the adatom changes", "Ag adatoms at a B step (with a triangular microfacet) of metals' close-packed faces, in which the substrate's metal changes"], "substrate": "The cell has Al₉₆ and one adatom, in 11.28 × 13.23 Å at 90°, and is 25.3 Å high. It was cut from the fcc crystal (a = 3.990 Å in r²SCAN+rVV10), with close-packed rows along x, and its lowest 48 atoms are held. The slab is the vicinal (3 3 2) face, whose straight steps have no kinks and lie only five or six rows apart. The clean slab was relaxed in each semilocal method, also from one random shake, which found nothing lower by over 0.02 eV. No other reconstruction was tried, whatever the real face does.", "method": {"r²SCAN+rVV10": "Plane-wave PAW in the DFT code, with a cutoff of 450 eV (the middle of a smooth one), 3 × 3 k-points centred on Γ, Gaussian smearing of 0.15 eV extrapolated to zero, and a dipole correction. Sites and saddles were run without spin, unless a test of each found a lower magnetic state. Each site and saddle is converged to 0.03 eV/Å on DFT's own forces, and each saddle's DFT curvature along its path is negative or nearly zero, unless a doubt says otherwise. Forces had an SCF tolerance of 1e-6 eV an atom, which is looser than the default. Each energy had the default, and the program's search for lower electronic states.", "PBEsol": "Converged in the same way at its own lattice constant (+0.6%), with a cutoff of 420 eV. Its points began at r²SCAN+rVV10's, and it had no search of its own for other sites or paths.", "RPBE": "Converged in the same way at its own lattice constant (+1.9%), with a cutoff of 420 eV. Its points began at r²SCAN+rVV10's, and it had no search of its own for other sites or paths.", "search": "The learned potential PET-MAD-S v1.6.0, corrected to this case's 34 r²SCAN+rVV10 points, proposed the structures. From 19 unlike places it found 6 sites and traced 3 paths between sites, and 3 exchanges with one surface atom, of which DFT followed the lowest if it came within about 0.6 eV of the hops. Every energy here is DFT's, but which sites a saddle joins, and the stability of each point in other directions, rest on that corrected potential.", "left_out": "The energies have no zero-point or thermal part, and no spin–orbit coupling. The cell is neutral, and the surface has no defects but those named."}, "known_errors": ["Against 5 measured barriers along steps, r²SCAN+rVV10's median error is 35% (0.27 eV), and against 10 measured Ehrlich–Schwoebel barriers it is 0.15 eV (120% of their mean size), with 0.68 eV the worst. PBEsol's are 39% and 136%, and RPBE's 30% and 98%. Always guessing the median measured value would err by 18% and 0.05 eV (44%), so both miss our marks. It was noticed afterwards that one measured descent probably counts from a trap at the step's brink. Counted so, r²SCAN+rVV10's median error falls to 0.10 eV (85%), which still misses. Real steps have kinks, at which descent can be easier. On flat faces, mostly of metals, r²SCAN+rVV10's barriers have a median error of 26% against 87 measurements, which misses our mark of 20%.", "Against 26 measured adsorption energies of metal atoms, nearly all on metals, r²SCAN+rVV10's median error is 26% (0.53 eV; always guessing the measured median gives 15%), and it binds too strongly in 21. That misses our mark of 10%.", "A harder search from other starts, begun on another potential, was made for 7 random cases of this sort (1 slower one had not ended, and may do worse). It changed none of 27 barriers by over 0.03 eV, and 1 more had a value in only one of the searches. Rearranged structures are only met by chance, and it met one over 0.1 eV below the usual search's lowest in none of those cases.", "In 4 random cases at steps, one more layer with a finer k-mesh and more vacuum changed barriers by a mean of 0.02 eV (4% of their mean size) and at most 0.05 eV, and adsorption energies by a mean of 0.01 eV (1% or less of their mean size) and at most 0.01 eV. It changed one case's Ehrlich–Schwoebel barriers by more, from +0.09 to -0.06 eV by a hop, and from -0.07 to -0.16 by exchange. Wider terraces weren't tried. "], "meanings": "An adsorption energy is from the clean slab and the free atom, and is negative where the atom binds. The terrace's hop runs along the step, between the first and second rows behind the edge's own. A barrier for descending counts from the lowest site at the brink, or from the terrace's if the brink has none. An Ehrlich–Schwoebel barrier is the descent's saddle less that of the terrace's hop. In an exchange the adatom takes the place of an atom of the edge, and pushes it out to the step's foot. Exchange on the terrace and along the foot isn't covered, though on some (100) faces it is the terrace's easier move.", "energies_eV": {"barrier for hopping on the terrace": {"r²SCAN+rVV10": 0.066, "PBEsol": 0.053, "RPBE": 0.064}, "barrier for hopping along the step's foot": {"r²SCAN+rVV10": 0.469, "PBEsol": 0.468, "RPBE": 0.367}, "barrier for descending by a hop": {"r²SCAN+rVV10": 0.216, "PBEsol": 0.244, "RPBE": 0.116}, "Ehrlich–Schwoebel barrier, by a hop": {"r²SCAN+rVV10": 0.133, "PBEsol": 0.159, "RPBE": 0.001}, "barrier for descending by exchange": {"r²SCAN+rVV10": 0.085, "PBEsol": 0.041, "RPBE": 0.121}, "Ehrlich–Schwoebel barrier, by exchange": {"r²SCAN+rVV10": 0.001, "PBEsol": -0.044, "RPBE": 0.006}, "energy at the step's foot, from the terrace": {"r²SCAN+rVV10": -0.754, "PBEsol": -0.767, "RPBE": -0.542}, "adsorption energy at the step's foot": {"r²SCAN+rVV10": -3.06, "PBEsol": -3.18, "RPBE": -2.213}}, "agreement_between_methods": ["The barrier for hopping along the step's foot spans 0.102 eV among these 3 methods, or 23% of their mean size.", "The adsorption energy at the step's foot spans 0.967 eV among these 3 methods, or 34% of their mean size.", "Of descent by a hop and descent by exchange, descent by exchange is lower in r²SCAN+rVV10 and PBEsol, while the two lie within 0.02 eV in RPBE."], "rates_per_second": {"about": "At 25, 100, 250 and 400 °C, for crossing one copy of that saddle from the site that its barrier counts from, by transition-state theory with no tunnelling or recrossing. Every method takes r²SCAN+rVV10's prefactors, which treat the adatom alone, on a held slab, as a quantum harmonic oscillator. The prefactors haven't been checked against measurements, and an error of 0.1 eV in a barrier changes a rate 49-fold at 25 °C and 5.6-fold at 400 °C.", "hopping on the terrace": {"prefactor": "1.4e12, 1.4e12, 1.4e12, 1.4e12 (from vibrations of 1.9, 2.0 and 3.6 THz at the site, and 2.6 and 3.6 THz across the saddle)", "note": "The barrier is under 3 kT from 25 °C in r²SCAN+rVV10, PBEsol and RPBE. The motion is then no longer by separate hops, and the rate is only a scale.", "r²SCAN+rVV10": "1.1e11, 1.8e11, 3.3e11, 4.5e11", "PBEsol": "1.8e11, 2.7e11, 4.3e11, 5.7e11", "RPBE": "1.2e11, 1.9e11, 3.4e11, 4.7e11", "fastest_over_slowest": "1.7, 1.5, 1.3, 1.3"}, "hopping along the step's foot": {"prefactor": "2.1e12, 2.1e12, 2.1e12, 2.1e12 (from vibrations of 2.2, 3.0 and 3.3 THz at the site, and 2.8 and 3.6 THz across the saddle)", "r²SCAN+rVV10": "2.5e4, 9.7e5, 6.4e7, 6.5e8", "PBEsol": "2.6e4, 1.0e6, 6.5e7, 6.6e8", "RPBE": "1.3e6, 2.3e7, 6.1e8, 3.8e9", "fastest_over_slowest": "53, 24, 9.6, 5.8"}, "descending by a hop": {"prefactor": "1.6e12, 1.6e12, 1.6e12, 1.6e12 (from vibrations of 1.9, 2.2 and 3.6 THz at the site, and 2.6 and 3.5 THz across the saddle)", "note": "The barrier is under 3 kT from 250 °C in RPBE. The motion is then no longer by separate hops, and the rate is only a scale.", "r²SCAN+rVV10": "3.6e8, 2.0e9, 1.3e10, 3.9e10", "PBEsol": "1.2e8, 8.2e8, 7.2e9, 2.4e10", "RPBE": "1.8e10, 4.4e10, 1.2e11, 2.2e11", "fastest_over_slowest": "1.5e2, 54, 17, 9.1"}, "descending by exchange": {"prefactor": "1.4e12, 1.4e12, 1.4e12, 1.4e12 (assumed to be that for hopping on the terrace, so these rates may be tenfold off or more)", "note": "The barrier is under 3 kT from 25 °C in PBEsol, and from 100 °C in r²SCAN+rVV10, and from 250 °C in RPBE. The motion is then no longer by separate hops, and the rate is only a scale.", "r²SCAN+rVV10": "5.2e10, 1.0e11, 2.1e11, 3.3e11", "PBEsol": "2.9e11, 3.9e11, 5.7e11, 7.0e11", "RPBE": "1.3e10, 3.3e10, 9.6e10, 1.8e11", "fastest_over_slowest": "23, 12, 5.9, 4"}}, "sites_and_saddles_in_r²SCAN+rVV10": {"terrace site": {"nearest_neighbours_A": "1 Al at 2.57, 2 Al at 2.58", "distance_beyond_the_edge's_row_A": -3.12, "height_over_the_edge's_row_A": 1.95, "most_displaced_atom_of_the_slab": "Al, by 0.11 Å", "adatom's_Hirshfeld_moment_muB": 0.0, "change_in_the_work_function_eV": -0.15, "atoms_around_the_adatom_A": "Ag 0.00 0.00 0.00; Al -1.50 1.11 -1.77; Al 1.51 1.11 -1.77; Al 0.00 -1.38 -2.18; Al 0.00 3.43 -1.37; Al 2.83 -1.31 -2.17; Al -2.83 -1.31 -2.17"}, "saddle on the terrace": {"energy_over_the_terrace_site_eV": 0.066, "nearest_neighbours_A": "2 Al at 2.51, 1 Al at 2.93, 1 Al at 2.99", "distance_beyond_the_edge's_row_A": -3.57, "height_over_the_edge's_row_A": 1.92, "most_displaced_atom_of_the_slab": "Al, by 0.21 Å", "adatom's_Hirshfeld_moment_muB": 0.0, "change_in_the_work_function_eV": -0.12, "adatom's_rough_share_of_the_motion_along_the_path": 0.96, "atoms_around_the_adatom_A": "Ag 0.00 0.00 0.00; Al 0.83 -0.98 -2.16; Al -0.78 1.66 -1.71; Al -2.02 -0.85 -1.94; Al 2.10 1.46 -1.55; Al 0.73 3.91 -1.27; Al -0.66 -3.26 -2.55; Al -3.55 1.54 -1.66"}, "site at the brink": {"energy_over_the_terrace_site_eV": -0.017, "nearest_neighbours_A": "2 Al at 2.55, 1 Al at 2.59", "distance_beyond_the_edge's_row_A": -0.63, "height_over_the_edge's_row_A": 1.89, "most_displaced_atom_of_the_slab": "Al, by 0.17 Å", "adatom's_Hirshfeld_moment_muB": 0.0, "change_in_the_work_function_eV": -0.18, "atoms_around_the_adatom_A": "Ag 0.00 0.00 0.00; Al -1.56 1.03 -1.75; Al 1.56 1.02 -1.74; Al 0.00 -1.45 -2.15; Al -2.84 -1.41 -2.15; Al 2.84 -1.41 -2.15"}, "saddle of the descent by a hop": {"energy_over_the_terrace_site_eV": 0.199, "nearest_neighbours_A": "2 Al at 2.50", "distance_beyond_the_edge's_row_A": 0.8, "height_over_the_edge's_row_A": 1.79, "most_displaced_atom_of_the_slab": "Al, by 0.17 Å", "adatom's_Hirshfeld_moment_muB": 0.0, "change_in_the_work_function_eV": -0.21, "adatom's_rough_share_of_the_motion_along_the_path": 0.97, "atoms_around_the_adatom_A": "Ag 0.00 0.00 0.00; Al -1.58 -0.45 -1.88; Al 1.58 -0.45 -1.88; Al 0.00 -2.79 -2.30; Al 0.00 0.89 -3.87; Al -2.84 -2.84 -2.29; Al 2.84 -2.84 -2.29"}, "saddle of the descent by exchange": {"energy_over_the_terrace_site_eV": 0.068, "nearest_neighbours_A": "1 Al at 2.49, 1 Al at 2.51, 1 Al at 2.75, 1 Al at 2.83", "distance_beyond_the_edge's_row_A": -0.85, "height_over_the_edge's_row_A": 1.63, "most_displaced_atom_of_the_slab": "Al, by 0.71 Å", "adatom's_Hirshfeld_moment_muB": 0.0, "change_in_the_work_function_eV": -0.08, "adatom's_rough_share_of_the_motion_along_the_path": 0.25, "atoms_around_the_adatom_A": "Ag 0.00 0.00 0.00; Al -0.88 1.79 -1.49; Al 0.90 -1.38 -1.89; Al 2.14 1.06 -1.37; Al -1.96 -1.11 -1.72; Al -0.64 0.11 -3.87; Al -3.57 1.22 -1.49"}, "site at the step's foot": {"energy_over_the_terrace_site_eV": -0.754, "nearest_neighbours_A": "1 Al at 2.58, 2 Al at 2.68, 2 Al at 2.69", "distance_beyond_the_edge's_row_A": 2.27, "height_over_the_edge's_row_A": -0.22, "most_displaced_atom_of_the_slab": "Al, by 0.22 Å", "adatom's_Hirshfeld_moment_muB": 0.0, "change_in_the_work_function_eV": 0.0, "atoms_around_the_adatom_A": "Ag 0.00 0.00 0.00; Al 0.00 -0.97 -2.39; Al -1.46 -2.23 -0.15; Al 1.46 -2.23 -0.15; Al -1.43 1.49 -1.73; Al 1.43 1.49 -1.73; Al -2.84 -0.89 -2.22; Al 2.84 -0.89 -2.22; Al 0.00 3.90 -1.42"}, "saddle along the step's foot": {"energy_over_the_terrace_site_eV": -0.284, "nearest_neighbours_A": "1 Al at 2.51, 1 Al at 2.53, 2 Al at 2.81", "distance_beyond_the_edge's_row_A": 2.29, "height_over_the_edge's_row_A": -0.15, "most_displaced_atom_of_the_slab": "Al, by 0.27 Å", "adatom's_Hirshfeld_moment_muB": 0.0, "change_in_the_work_function_eV": -0.03, "adatom's_rough_share_of_the_motion_along_the_path": 0.92, "atoms_around_the_adatom_A": "Ag 0.00 0.00 0.00; Al 0.00 -2.51 -0.10; Al 0.00 1.59 -1.97; Al -1.42 -0.92 -2.24; Al 1.42 -0.92 -2.24; Al -2.84 -2.32 -0.23; Al 2.85 -2.32 -0.23; Al -2.82 1.48 -1.90; Al 2.83 1.48 -1.90"}}, "clean_surface": {"work_function_eV": {"r²SCAN+rVV10": 4.13, "PBEsol": 4.11, "RPBE": 3.99}}, "free_atom": {"moment_muB": {"r²SCAN+rVV10": 1.0, "PBEsol": 1.0, "RPBE": 1.0}}, "run_times": ["r²SCAN+rVV10 relaxation of a bulk metal in the DFT code (1 atoms): 7 s on 8 vCPUs (AMD EPYC).", "r²SCAN+rVV10 relaxation of a clean slab (96 atoms): 130 s on 16 vCPUs (AMD EPYC).", "search for sites and paths on the learned potential PET-MAD-S v1.6.0 (97 atoms): 452 s on 8 vCPUs (AMD EPYC).", "r²SCAN+rVV10 single points that steer the search in the DFT code, 5 runs (97 atoms): 67 to 196 s each on 16 vCPUs (AMD EPYC 9755, Intel Xeon).", "search for sites and paths on the learned potential PET-MAD-S v1.6.0, corrected to the DFT points so far, 4 runs (97 atoms): 263 to 512 s each on 8 vCPUs (AMD EPYC).", "r²SCAN+rVV10 points that settle a minimum, and its search for lower states, in the DFT code, 4 runs (97 atoms): 157 to 854 s each on 16 vCPUs (AMD EPYC, Intel Xeon).", "r²SCAN+rVV10 points that settle a saddle, and its search for lower states, in the DFT code, 5 runs (97 atoms): 184 to 470 s each on 16 vCPUs (AMD EPYC, Intel Xeon).", "r²SCAN+rVV10 single point of a clean slab, with the search for lower states, in the DFT code (96 atoms): 420 s on 16 vCPUs (Intel Xeon Platinum 8488C).", "r²SCAN+rVV10 states of a free atom in the DFT code (1 atoms): 28 s on 8 vCPUs (AMD EPYC).", "r²SCAN+rVV10 single points for the adatom's vibrations in the DFT code, 6 runs (97 atoms): 100 to 302 s each on 16 vCPUs (AMD EPYC, AMD EPYC 9755, Intel Xeon, Intel Xeon Platinum 8488C).", "PBEsol relaxation of a bulk metal in the DFT code (1 atoms): 5 s on 8 vCPUs (AMD EPYC).", "PBEsol relaxation of a clean slab, 2 runs (96 atoms): 25 to 84 s each on 16 vCPUs (AMD EPYC).", "PBEsol single point of a clean slab, with the search for lower states, in the DFT code (96 atoms): 185 s on 16 vCPUs (Intel Xeon 6975P-C).", "PBEsol states of a free atom in the DFT code (1 atoms): 9 s on 8 vCPUs (AMD EPYC).", "PBEsol points that settle a minimum, and its search for lower states, in the DFT code, 3 runs (97 atoms): 87 to 115 s each on 16 vCPUs (AMD EPYC).", "PBEsol points that settle a saddle, and its search for lower states, in the DFT code, 4 runs (97 atoms): 147 to 257 s each on 16 vCPUs (AMD EPYC, Intel Xeon).", "RPBE relaxation of a bulk metal in the DFT code (1 atoms): 6 s on 8 vCPUs (AMD EPYC).", "RPBE relaxation of a clean slab, 2 runs (96 atoms): 47 to 169 s each on 16 vCPUs (Intel Xeon, Intel Xeon 6975P-C).", "RPBE single point of a clean slab, with the search for lower states, in the DFT code (96 atoms): 133 s on 16 vCPUs (AMD EPYC).", "RPBE states of a free atom in the DFT code (1 atoms): 10 s on 8 vCPUs (AMD EPYC).", "RPBE points that settle a minimum, and its search for lower states, in the DFT code, 3 runs (97 atoms): 139 to 212 s each on 16 vCPUs (AMD EPYC).", "RPBE points that settle a saddle, and its search for lower states, in the DFT code, 4 runs (97 atoms): 110 to 253 s each on 16 vCPUs (AMD EPYC, Intel Xeon)."]}